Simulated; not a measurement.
{"formula": "ZrS2", "space_group": "P2_1/m", "property": "refractive index and optical absorption", "method": {"name": "r²SCAN by independent particles, moved to HSE06's gap, without excitons, local fields, phonons or spin–orbit coupling", "program": "dft", "known_error": "In our tests on 54 crystals with direct gaps over 1.2 eV, it missed the refractive index measured below the gap by 3% on average, while Abbe numbers were about a quarter too high, and absorption near the edge was often only half the measured."}, "notes": ["The onsets share the error of HSE06's gap. In our tests on 150 semiconductors to which it gave 1 to 4 eV, HSE06 missed the measured gap by 0.3 eV on average, and was up to about 1 eV too narrow in ionic ones.", "Coordinates of k are in the reciprocal axes of the conventional cell.", "The remaining notes are on the crystal's structure and ground state.", "The gap in r²SCAN is typically 20 to 30% too narrow, by our tests."], "caution": "Some of these results are doubtful; see the notes after them.", "values": {"refractive_index_at_long_wavelengths": 2.99, "electronic_permittivity": 8.96, "refractive_index_at_589_nm": 3.51, "refractive_index_at_589_nm_by_polarisation": {"nearly perpendicular to the bc plane": 3.3, "along b": 3.39, "at 9° from c": 3.83}, "birefringence_at_long_wavelengths": 0.231, "birefringence_at_589_nm": 0.527, "abbe_number": null, "onset_of_direct_absorption_at_1_per_μm_eV": 2.21, "onset_above_band_gap_eV": 0.37, "onset_of_direct_absorption_at_10_per_μm_eV": 2.43, "direct_absorption_at_589_nm_per_μm": 0.14, "efficiency_of_an_ideal_solar_cell_0.5_μm_thick_by_direct_absorption_percent": 15.3}, "measured": ["Measured on ZrS2 (CdI2 type, P-3m1): electronic permittivity 9.23 (in the basal plane, 298 K, infrared reflectance).", "Measured on ZrS2 (P-3m1): electronic permittivity 9.23 (in the basal plane, infrared reflectivity).", "Measured on ZrS2 (P-3m1): refractive index 1.74 (at 589 nm, least principal value).", "Measured on ZrS2 (P-3m1): refractive index 3.14 (in the basal plane).", "Measured on ZrS2 (P-3m1): refractive index 1.74 (along c)."], "structure": {"cell": {"a": 5.102, "b": 3.85, "c": 6.597, "beta": 107.95}, "sites": [["Zr", "2e", 0.1395, 0.25, 0.2739], ["S", "2e", 0.725, 0.25, 0.4319], ["S", "2e", 0.7326, 0.25, 0.9337]], "relaxed_in": "r²SCAN", "starting_structure": "a calculated one from the Alexandria database"}, "ground_state": {"method": "r²SCAN", "program": "dft", "energy_above_hull_meV_per_atom": 27, "magnetic_order": "none"}, "notes_on_the_results": {"notes": ["Every transition is moved up by 0.51 eV, which makes the least direct gap 2.10 eV, as in HSE06. The band gap in HSE06 is 1.84 eV, and without phonons nothing is absorbed between the two.", "The transition across r²SCAN's least direct gap, at a point near k = (0.46, 0, −0.04), is weak: its Kane energy 2|p|²/m is 0.05 eV, as a mean over polarisations. The first transition at that point whose mean Kane energy is 1 eV or more lies 0.34 eV higher.", "Some polarisation reaches 1 per μm at 2.14 eV, and at 2.41 eV all of them do, a spread of 0.27 eV. The first polarisation lies perpendicular to the ab plane and the last perpendicular to the bc plane, 74° apart.", "Up to 9 eV, the mean ε₂, smoothed by 0.1 eV, has peaks of 8.0 at 2.8 eV and 13 at 5.2 eV.", "Light of 589 nm lies above the direct gap, so the index there is the real part of a complex one, which we haven't tested and which can change fast with the wavelength. The mean index rises by 0.6240 from 656 to 486 nm, for an Abbe number of 4.0, which doesn't count, since the crystal absorbs at or near those wavelengths.", "Sunlight (AM1.5G) offers 18.6 mA/cm² above the band gap of 1.84 eV, of which a film 500 nm thick on a mirror, with no reflection at its front, absorbs 10.9 by direct transitions. With only the radiative loss of a perfect absorber with that gap, a film's efficiency would be 15.3%.", "The remaining notes are on the crystal's structure and ground state.", "The crystal lies 27 meV per atom above another structure of this formula, one from the Materials Project in space group P-3m1."]}, "run_times": {"this_property": ["HSE06 single point with band energies (6 atoms, 120 k-points, bands at 5 k-points): 7 s on 16 vCPUs (AMD EPYC).", "r²SCAN single point with independent-particle optics (6 atoms, 120 k-points, 60-point k-mesh for the optics, 59 bands, k·p interpolation between the k-points): 22 s on 4 vCPUs (AMD EPYC).", "r²SCAN single point with independent-particle optics (6 atoms, 120 k-points, 1 k-point for the optics, 21 empty bands): 8 s on 4 vCPUs (AMD EPYC).", "Together these used 3.9 vCPU-minutes."]}}